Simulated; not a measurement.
{"formula": "AmB4O7", "space_group": "Pmn2_1", "property": "electric field gradients and quadrupole couplings", "method": {"name": "r²SCAN", "program": "dft", "known_error": "In our tests on 74 crystals, none a known magnet or with a U, 83 quadrupole couplings lay typically 10% from the measured ones, but small ones can be far off, and in four salts with nearly degenerate d orbitals Fe's Mössbauer splittings were mostly 1.6 to 3 times too large."}, "notes": ["The gradients are for atoms at rest. Vzz is the tensor's principal value of largest size. A coupling is the size of eQVzz/h, for the isotope's tabulated quadrupole moment Q (Stone, IAEA, INDC(NDS)-0833, 2021). A site's number counts its element's sites in the structure's order.", "Spin–orbit coupling is left out, which can move the gradients at and beside Am. In our tests it moved some heavy elements' by next to nothing, and Bi's in Bi₂Se₃ by over half.", "The gradients are those of the magnetic state, whose order, uneven filling of the orbitals or slight distortion can give a site a gradient or an asymmetry that the structure's symmetry forbids. Where it makes a site's atoms differ, the largest is given. An NQR line leaves out the hyperfine field of that order, which would split it.", "The remaining notes are on the crystal's structure and ground state.", "Nearly all the compounds of Am from which the hull is built are copies of like elements' compounds, so a missing competing phase is likelier than usual.", "A partly filled 5f shell has several states in r²SCAN, and a calculation can end in one that is up to 0.1 eV per atom above the lowest, with another gap and another ranking of the magnetic orders. In our tests against measurement, r²SCAN bound trivalent americium too weakly, by about 0.8 eV for each Am atom, and tetravalent by 0.4. So it can make americium divalent where it really isn't.", "The ground state's moments on americium are the spins alone, without the orbital moments that spin–orbit coupling brings. In trivalent americium, the usual kind, the orbital moment cancels the spin, so americium may really have no moment.", "r²SCAN puts the filled 5f levels of americium too high and the empty ones too low, so the real gap may be much wider than r²SCAN's, as it was by 1.5 to 2 eV in our tests of three dioxides.", "With spin–orbit coupling a gap in r²SCAN is usually too narrow, so it needn't be nearer the real one than the gap without.", "r²SCAN can choose the wrong magnetic order, or give one to a crystal that really has none."], "caution": "Some of these results are doubtful; see the notes after them.", "values": {"sites": {"Am": {"Vzz_1e21_V_per_m2": null}, "B1": {"Vzz_1e21_V_per_m2": 0.84, "asymmetry": 0.23, "Vzz_axis": "towards a neighbouring O", "isotope": "11B", "quadrupole_coupling_size_MHz": 0.823, "highest_NQR_line_MHz": 0.415}, "B2": {"Vzz_1e21_V_per_m2": -0.93, "asymmetry": 0.83, "Vzz_axis": "at 29° to its shortest bond (to O)", "isotope": "11B", "quadrupole_coupling_size_MHz": 0.914, "highest_NQR_line_MHz": 0.507}, "O1": {"Vzz_1e21_V_per_m2": 10.5, "asymmetry": 0.6, "isotope": "17O", "quadrupole_coupling_size_MHz": 6.51, "highest_NQR_line_MHz": 1.84}, "O2": {"Vzz_1e21_V_per_m2": 9.4, "asymmetry": 0.5, "isotope": "17O", "quadrupole_coupling_size_MHz": 5.82, "highest_NQR_line_MHz": 1.67}, "O3": {"Vzz_1e21_V_per_m2": 9.6, "asymmetry": 0.41, "isotope": "17O", "quadrupole_coupling_size_MHz": 5.95, "highest_NQR_line_MHz": 1.73}, "O4": {"Vzz_1e21_V_per_m2": -11.9, "asymmetry": 0.14, "isotope": "17O", "quadrupole_coupling_size_MHz": 7.34, "highest_NQR_line_MHz": 2.19}}}, "structure": {"cell": {"a": 10.775, "b": 4.449, "c": 4.248}, "sites": [["Am", "2a", 0, 0.2102, 0], ["B", "4b", 0.1218, 0.6741, 0.4736], ["B", "4b", 0.2487, 0.8224, 0.9988], ["O", "2a", 0, 0.769, 0.5799], ["O", "4b", 0.136, 0.728, 0.139], ["O", "4b", 0.1429, 0.359, 0.5447], ["O", "4b", 0.2212, 0.8697, 0.6428]], "relaxed_in": "r²SCAN", "starting_structure": "a guess, made by putting other elements into another crystal's structure, with its cell estimated from like compounds, by learned potentials and a fit to DFT's volumes"}, "ground_state": {"method": "r²SCAN", "program": "dft", "energy_above_hull_meV_per_atom": 0, "magnetic_order": "ferromagnetic", "kind_of_order_is_decided_in_this_method": false}, "notes_on_the_results": {"notes": ["In 10²¹ V/m², Vzz comes out as −13.8 (asymmetry 1.00) at Am. That isn't given as a value, since the f shell may be partly filled, and this calculation can't be relied on for which of its orbitals are filled.", "By Löwdin's projections, B1's p orbital along the axis of Vzz holds 0.57 electrons, and the two across it 0.60 each on average; B2's p orbital along the axis of Vzz holds 0.62 electrons, and the two across it 0.57 each on average. These counts move charge from anions to cations, so they compare only between sites with like neighbours, and to about 0.03 electron. In our tests an imbalance of under 0.2 electron followed the gradient poorly.", "Where the asymmetry is near 1, Vzz's sign and axis say little.", "The remaining notes are on the crystal's structure and ground state.", "The magnetic order is undecided, since the lowest states are too close to rank with confidence.", "The gap depends on the order: in r²SCAN and on the same k-points, another state, with opposed spins and no net moment, has a gap that is 0.35 eV wider."]}, "run_times": {"this_property": ["r²SCAN single point with electric field gradients (24 atoms, 216 k-points, spin-polarised): 93 s on 16 vCPUs (Intel Xeon).", "r²SCAN single point (24 atoms, 216 k-points, spin-polarised): 90 s on 16 vCPUs (Intel Xeon).", "Together these used 49 vCPU-minutes."]}}